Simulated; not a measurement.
{"formula": "TiS2", "space_group": "R-3m", "property": "point defect", "of": {"defect": "Nb on Ti's site"}, "method": {"name": "HSE06 supercell at one k-point, with the atoms held where r²SCAN+rVV10 left them after a search in PBEsol, and corrected for its size", "program": "VASP 6.6.1, with our DFT code for the band gap and the permittivities, our DFT code for the step to the valence-band top, and pydefect 0.10.1 for the correction", "known_error": "Twenty donors' levels were 0.13 eV from measured ones on average, but the eight deeper than 0.1 eV were 0.3 off and the worst 1.2. Any check of this hybrid's levels against measurement, here or in the notes, used r²SCAN's step from the supercell's highest filled level to the valence-band top. None was repeated with the hybrid's own step, which is used here. That step is calculated in our DFT code, and is taken to be the same in VASP."}, "notes": ["Charges from +1 to −1 were calculated, in a supercell of 48 atoms whose images lie 10.1 Å apart. There, at one mean-value k-point, away from Γ, VASP relaxed seven defect structures with PBEsol, and then, with r²SCAN+rVV10, the best at each charge that the defect held. A relaxation stops, often at its first step in the second functional, once it is predicted to gain under 4 meV more in the first or 8 meV in the second, and that gain is counted. One that runs out of steps may have up to 50 meV left. The size correction (after Kumagai and Oba) uses a static permittivity of 6 to 130 by axis.", "Only the nearest neighbours are listed, so longer bonds may be left out."], "caution": "Some of these results are doubtful; see the notes after them.", "values": {"host_band_gap_eV": 0.66, "stable_charges": [1, 0], "further_charges_may_be_stable": true, "transition_levels": [{"charges": "+1/0", "above_valence_band_eV": null, "below_conduction_band_eV": null}]}, "structure": {"cell": {"a": 3.41, "c": 18.91}, "sites": [["Ti", "3a", 0, 0, 0], ["S", "6c", 0, 0, 0.4076]], "relaxed_in": "r²SCAN+rVV10", "starting_structure": "a calculated one from the Materials Project"}, "ground_state": {"method": "r²SCAN+rVV10", "program": "our DFT code", "energy_above_hull_meV_per_atom": 27, "magnetic_order": "none"}, "notes_on_the_results": {"notes": ["VASP then ran HSE06 on two of the defect's structures and on the perfect cell, with the atoms held. Those are the states that were stable in r²SCAN or might become so, and the hybrid hasn't tested any other charge. The valence-band top is the perfect cell's highest level, moved by HSE06's own step from its k-point to the true top, and the gap of 0.7 eV is HSE06's by our DFT code. The step from the perfect cell's highest filled level to the valence-band top is 0.60 eV, by two HSE06 runs in our DFT code on r²SCAN+rVV10's structures: the perfect supercell at its one k-point, and the crystal's own cell on a k-mesh. Having only one k-point shifts that level, usually downwards through the exact exchange, and counting the step from it cancels that error.", "A carrier that is widely spread in r²SCAN isn't shown to be localised in the hybrid. In so small a cell its exchange with itself and the size correction then make its level too deep, so that isn't settled.", "As the Fermi level rises through the gap, the defect's charge goes from +1 to 0. (+1/0) isn't settled, and came out 0.40 eV above the valence-band top and 0.26 eV below the conduction-band bottom. No negative state was found to be stable in the gap.", "Counting from the valence-band top, the study from r²SCAN+rVV10's energies, in the same gap, has (+1/0) at 0.59 eV.", "At a charge of +1, it has 6 S at 2.46 Å, where Ti had 6 S at 2.42 Å. At a charge of 0, with one unpaired electron and 59% of the atoms' spin on one Nb and two Ti, it has 6 S at 2.45 to 2.48 Å, where Ti had 6 S at 2.42 Å.", "Where Nb has a partly filled d or f shell, its levels are less sure, since its structures and spins are r²SCAN's, and a hybrid too can misplace such a shell. At a charge of −1 the extra electrons spread widely from each of the search's usual starting structures that settled in PBEsol, whose conduction band lies too low. So three distorted starting structures were relaxed again at a k-point where that band lies 0.18 eV higher. None gave a settled structure with those electrons localised in the gap. A DX centre isn't ruled out.", "The remaining notes are on the crystal's structure and ground state.", "The crystal's relaxation moved far from the starting structure.", "The crystal lies 27 meV per atom above another structure of this formula, one from the Materials Project in space group P-3m1.", "In r²SCAN+rVV10, a gap as narrow as this crystal's is often half the real one, or less."]}, "run_times": {"this_property": ["Our DFT code, r²SCAN single point, 2 runs (3 atoms): 5 s (196 k-points) and 6 s (722 k-points) on 4 vCPUs (AMD EPYC).", "Our DFT code, r²SCAN single point with band energies, 3 runs (3 atoms, 432 k-points): from 5 s (bands at 8 k-points) to 7 s (bands at 214 k-points) on 4 vCPUs (AMD EPYC), summing to 17 s.", "Our DFT code, HSE06 single point with band energies (3 atoms, 256 k-points, bands at 1 k-point): 15 s on 16 vCPUs (AMD EPYC).", "Our DFT code, HSE06 single point (3 atoms, 256 k-points): 9 s on 16 vCPUs (AMD EPYC).", "Our DFT code, r²SCAN DFPT Γ-point phonons, permittivity and Born charges with their ground state (3 atoms, 722 k-points, 3,136-point k-mesh for the density and further k-points of its own for the field's response): 26 s on 16 vCPUs (AMD EPYC).", "pydefect, finite-size charge corrections, 7 runs: 3 to 4 s each on 4 vCPUs (AMD EPYC), summing to 27 s.", "Our DFT code, HSE06 single point of the perfect supercell for the step to the valence-band top (48 atoms, 1 k-point): 24 s on 16 vCPUs (Intel Xeon).", "Our DFT code, HSE06 single point with band edges for the step to the valence-band top (3 atoms, 324 k-points): 13 s on 16 vCPUs (Intel Xeon).", "Its runs, timed or not, include those on the perfect crystal, and the semilocal search for the defect's structures."]}}